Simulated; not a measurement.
{"formula": "NbIr3Ga2", "space_group": "P4/mmm", "property": "Bader charges", "method": {"name": "r²SCAN, with Bader's analysis of the density", "program": "our DFT code", "known_error": "In our tests on over 100 crystals, our DFT code's and VASP's mean charges of an element differed by 0.01 e in the median, and by about 0.3 e at most, in perchlorates, where our DFT code's match a calculation with all the electrons."}, "notes": ["Sites are numbered by element in the order of the structure's list, and are given only where an element's atoms differ by 0.05 e or more.", "A Bader charge is not an oxidation state: in a salt it's usually smaller, and in an alloy it also counts how the atoms share the space.", "Our own script averages the atoms' charges, and gives any maximum of the density on a bond between two like atoms of a non-metal or metalloid to those atoms.", "Electrons between the atoms, as in an electride, count as an atom's unless the density has a maximum there.", "The values leave out spin–orbit coupling."], "values": {"mean_charges_e": {"Nb": 1.32, "Ir": -1.02, "Ga": 0.87}, "charges_of_unlike_sites_e": {"Ir1": -0.9, "Ir2": -1.08}, "mean_basin_volumes_Å3": {"Nb": 12.8, "Ir": 18.3, "Ga": 9.6}}, "structure": {"cell": {"a": 2.922, "c": 10.167}, "sites": [["Nb", "1a", 0, 0, 0], ["Ir", "1d", 0.5, 0.5, 0.5], ["Ir", "2h", 0.5, 0.5, 0.1887], ["Ga", "2g", 0, 0, 0.3424]], "relaxed_in": "r²SCAN", "starting_structure": "a calculated one from the Alexandria database"}, "ground_state": {"method": "r²SCAN", "program": "our DFT code", "energy_above_hull_meV_per_atom": 39, "magnetic_order": "none"}, "run_times": {"this_property": ["Our DFT code, r²SCAN single point with Bader charges (6 atoms, 972 k-points): 15 s on 4 vCPUs (AMD EPYC)."]}}